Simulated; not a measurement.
{"formula": "Pr3Mn2Sb3O14", "space_group": "R-3m", "property": "band gap", "method": {"name": "HSE06, without phonons or spin–orbit coupling, but for the values that name the coupling", "program": "our DFT code", "known_error": "In our tests on eight chalcogenides of divalent manganese, HSE06 missed the measured gap by 0.3 eV on average, and was about 1 eV too narrow in the one oxide."}, "notes": ["Real 4f levels can lie within the gap, and absorb light below it.", "That is with the moments along c, and is only an estimate, since a magnet's band edges may be other states in the two methods.", "The remaining notes are on the crystal's structure and ground state.", "Pr is calculated as trivalent, with its 4f electrons held in the core, so their moment and levels are left out. Its PAW file is pslibrary's, regenerated with an added f projector that was set by agreement with VASP.", "Pr's filled 4f level can really lie above the anions' bands, and narrow the gap greatly. Pr₂O₃'s measured optical gap is 3.9 eV (quoted by Boust et al., arXiv:2110.00400), while in our test HSE06 gave 5.3 with Pr's 4f shell frozen.", "The ground state's values with spin–orbit coupling are our DFT code's without it, plus the changes that VASP finds in r²SCAN+U, since our DFT code can't add it with our PAW files that hold 4f electrons in the core.", "r²SCAN+U can choose the wrong magnetic order, or give one to a crystal that really has none."], "caution": "The crystal's structure or ground state is in some doubt; see the notes after the results.", "structure": {"cell": {"a": 7.544, "c": 17.688}, "sites": [["Pr", "9d", 0.5, 0, 0.5], ["Mn", "3a", 0, 0, 0], ["Mn", "3b", 0, 0, 0.5], ["Sb", "9e", 0.5, 0, 0], ["O", "6c", 0, 0, 0.1133], ["O", "18h", 0.1314, 0.8686, 0.686], ["O", "18h", 0.1477, 0.8523, 0.4422]], "relaxed_in": "r²SCAN+U (U = 1.7 eV on Mn)", "starting_structure": "a calculated one from the Materials Project"}, "values": {"band_gap_eV": 2.4, "gap_type": "direct", "valence_top_at": "Γ", "conduction_bottom_at": "Γ", "least_direct_gap_eV": 2.4, "band_gap_with_spin_orbit_eV": 2.39, "sizes_of_the_largest_moments_within_atomic_spheres_μB": {"Mn": 4.28}}, "ground_state": {"method": "r²SCAN+U", "program": "our DFT code", "energy_above_hull_meV_per_atom": 0, "band_gap_eV": 1.53, "band_gap_with_spin_orbit_eV": 1.51, "magnetic_order_without_4f_moments": "ferrimagnetic", "kind_of_order_is_decided_in_this_method": false}, "notes_on_the_results": {"notes": ["Both edges belong to the spin of the negative moments.", "The gap with spin–orbit coupling is HSE06's, less the 0.01 eV that the coupling takes from the gap in VASP's r²SCAN+U on this structure.", "The remaining notes are on the crystal's structure and ground state.", "The magnetic order is undecided, since the lowest states are too close to rank with confidence."]}, "run_times": {"this_property": ["Our DFT code, HSE06 single point with band energies (22 atoms, 3×3×3 k-mesh, bands at 3 k-points, spin-polarised): 3.6 min on 16 vCPUs (AMD EPYC)."]}}